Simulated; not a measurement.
{"material": "amorphous Si₆₄Ca₂₃Zr₁₃ oxynitride with 44% N", "nominal_atomic_percent": {"Ca": 9.38, "N": 26.05, "O": 33.15, "Si": 26.11, "Zr": 5.3}, "how_its_cells_were_made": "The learned potential PET-MAD-S 1.6 cooled 6 melts of about 100 atoms (starting temperature 3600 to 4200 K) at 80 to 92 K/ps, with its pressure corrected to DFT's, to 45% of their starting temperature, and then to 300 K in a few ps. VASP, in r²SCAN+rVV10 without spin, then relaxed each glass's atoms and volume at 0 K. Springs kept the hot anions from pairing. So fast a quench leaves more disorder than a real glass has, and the composition may really crystallise or unmix.", "cells": 6, "density": {"method": "The volume that VASP's r²SCAN+rVV10 gave after the learned potential's quench.", "known_error": "It was 4% from the measured density (root mean square) in 45 oxide glasses and dense films.", "g_per_cm3": 3.27}, "thermal_conductivity": {"method": "Calculated by the harmonic theory of Allen and Feldman, in r²SCAN+rVV10 without spin, by our plane-wave PAW DFT code. That relaxed each cell's atoms again at its volume, to 0.003 eV/Å, and found its force constants by perturbation theory, at 500 eV and Γ. They were interpolated to 4×4×4 wavevectors, with the long-ranged forces of the Born charges. A mode's diffusivity sums its couplings to the others by the heat flux, and we gave that sum's delta function a Gaussian's standard deviation of 1.4 to 1.5 meV, which is four spacings of the lower half of the modes. The modes have Bose–Einstein statistics, and the structure is frozen at every temperature. Anharmonicity, the long free paths of sound waves, any electrons' heat and a film's interfaces are left out.", "known_error": "It usually reads low, and it failed its check on films. For about 55 bulk oxide glasses at room temperature, it gave a median 0.8 of the measured value, and 0.65 to 1.1 for eight in ten. About a quarter of those were measured as diffusivities, which we multiplied by our own heat capacities. For 19 oxide and nitride films the median was 0.8 too, but that range was 0.5 to 1.6, and it predicted the changes between one laboratory's films no better than assuming none. In–Zn and In–Ga–Zn oxides read 0.45 to 0.75, and no oxide of Hf or Zr could be checked. Other temperatures are nearly unchecked, and the cold values can be much lower still, as Si₃N₄'s was at 100 K.", "numerical_tests": "In tests on three to fourteen oxide cells each, other k-points, a higher cutoff or HSE06 moved the value at 300 K by under 2%. Twice the atoms moved Al₂O₃'s by 2%, and SiO₂'s by −1 ± 8%. VASP's force constants, with our own sum, agreed within 3% in two cells.", "cautions": ["Some of these results are doubtful; see the notes after them."], "at_300_k_w_per_m_k": 0.898, "its_standard_error_over_the_cells": 0.02, "by_cell_at_300_k_w_per_m_k": {"1": 0.878, "2": 0.885, "3": 0.874, "4": 0.868, "5": 0.987, "6": 0.895}, "thermal_diffusivity_at_300_k_mm2_per_s": 0.431, "by_temperature_w_per_m_k": {"100 K": 0.426, "150 K": 0.608, "200 K": 0.736, "250 K": 0.829, "300 K": 0.898, "400 K": 0.991, "500 K": 1.05, "600 K": 1.08}, "notes_on_the_results": {"cautions": ["In cells 5 and 6, some interpolated modes away from Γ are imaginary, and are left out.", "In cells 5 and 6, halving or doubling the Gaussian changes the value at 100 K by 10%."]}}, "minimum_thermal_conductivity": {"method": "Cahill and Pohl's formula, for comparison, with the speeds of sound from Voigt's averages of VASP's r²SCAN+rVV10 elastic constants. For those a learned potential proposed how the ions follow a strain.", "known_error": "For about 75 oxides and nitrides, the value at 300 K was a median 1.0 times the measured one, and 0.7 to 1.6 for eight in ten. Such cells' Young's moduli average about a fifth under the measured ones, so the speeds are probably a tenth low.", "longitudinal_and_transverse_speeds_km_per_s": [6.99, 3.82], "at_300_k_w_per_m_k": 1.2, "at_high_temperature_w_per_m_k": 1.5}, "thermodynamics": {"method": "Our harmonic sums over the same r²SCAN+rVV10 modes of our DFT code, at constant volume.", "known_error": "They weren't checked against measurements. They leave out anharmonicity, expansion, the glass transition and the configurational entropy.", "heat_capacity_j_per_g_k": {"100 K": 0.22, "150 K": 0.356, "200 K": 0.469, "250 K": 0.562, "300 K": 0.637, "400 K": 0.747, "500 K": 0.818, "600 K": 0.864}, "vibrational_entropy_at_300_k_j_per_k_and_mole_of_atoms": 14.6, "zero_point_energy_mev_per_atom": 93.4}, "vibrations": {"method": "Our sums over the same harmonic r²SCAN+rVV10 modes and Allen–Feldman diffusivities of our DFT code, with the cells pooled. A participation ratio is 1 where all atoms share a mode's energy equally.", "known_error": "They weren't checked against measurements. In four cells of various glasses, VASP's wavenumbers agreed within about 5 cm⁻¹ (root mean square). So small a cell describes the lowest band poorly, and overstates a localised mode's participation ratio.", "columns": ["per cent of the modes", "their mean diffusivity in mm²/s", "per cent of the conductivity at 300 K", "their mean participation ratio at Γ", "per cent of the infrared intensity at Γ, by the Born charges of every cell"], "by_wavenumber_per_cm": {"0 to 100": [4.4, 0.934, 14.8, 0.22, 0.5], "100 to 200": [13.5, 0.585, 27.5, 0.31, 2.6], "200 to 300": [14.5, 0.463, 21.8, 0.41, 5.0], "300 to 400": [13.4, 0.387, 15.0, 0.45, 6.5], "400 to 500": [11.5, 0.324, 9.4, 0.41, 8.7], "500 to 600": [8.5, 0.26, 4.7, 0.35, 7.7], "600 to 700": [6.0, 0.183, 1.9, 0.24, 6.2], "700 to 800": [6.6, 0.166, 1.5, 0.22, 13.0], "800 to 900": [7.0, 0.173, 1.3, 0.18, 18.6], "900 to 1000": [7.0, 0.216, 1.2, 0.18, 16.3], "1000 to 1100": [5.2, 0.225, 0.7, 0.13, 10.8], "1100 to 1200": [2.2, 0.135, 0.1, 0.05, 3.3], "1200 to 1300": [0.2, 0.028, 0.0, 0.02, 0.5], "1300 to 1400": [0.1, 0.039, 0.0, 0.01, 0.2]}}, "dielectric_response": {"method": "Perturbation theory in r²SCAN+rVV10 by our DFT code, on a shifted 2×2×2 mesh, with the ions' part from the harmonic modes at Γ. One soft mode can dominate that part in a cell, so these are medians over every cell.", "known_error": "These weren't themselves checked against measurements. In 356 oxide cells both constants were a median 2% above those of a method in VASP, whose static constant erred by about 25% against measured oxides. That one was 1.6 to 1.8 times too high for five of nine films with much La or Zr, and only 0.4 to 0.6 of the four highest measured constants, those of Nb₂O₅, SrTa₂O₆, LaLuO₃ and a bismuth borate.", "electronic_dielectric_constant": 3.59, "static_dielectric_constant": 11.5, "mean_born_charges_e": {"Ca": 2.47, "N": -2.41, "O": -2.04, "Si": 3.2, "Zr": 4.41}}, "run_times": ["r²SCAN+rVV10 relaxation, perturbation theory with a field and Allen–Feldman sums in our DFT code, 6 runs (98 to 101 atoms): 369 to 699 s each on 16 vCPUs (AMD EPYC, Intel Xeon)."]}